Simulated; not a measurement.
{"formula": "Au2GeS3", "space_group": "Cmc2_1", "property": "piezoelectric response", "method": {"name": "r²SCAN+rVV10, from the Berry phases and stresses of strained cells, the Born charges and the vibrations at Γ, at 0 K, with the response to a field in r²SCAN", "program": "dft", "known_error": "In our tests of r²SCAN on three crystals like wurtzite, d₃₃ was 2 to 20% from the measured one, and a soft crystal's coefficients, or those whose electrons' and atoms' parts largely cancel, can be much further off."}, "notes": ["The coefficients are the independent ones of one domain, in Voigt's notation, with x along a and y in the plane of a and b. e is for a held strain, and d for a free crystal. Both change sign in the inverted crystal.", "The values leave out spin–orbit coupling."], "caution": "The crystal's structure or ground state is in some doubt; see the notes after the results.", "structure": {"cell": {"a": 11.521, "b": 7.906, "c": 6.072}, "sites": [["Au", "8b", 0.138, 0.0065, 0], ["Ge", "4a", 0, 0.3608, 0.334], ["S", "4a", 0, 0.376, 0.707], ["S", "8b", 0.1629, 0.2192, 0.2584]], "relaxed_in": "r²SCAN+rVV10", "starting_structure": "a calculated one from the Alexandria database"}, "values": {"largest_longitudinal_e_C_per_m2": 0.1, "largest_longitudinal_d_pC_per_N": 2.5, "largest_shear_d_pC_per_N": 3.7, "size_of_hydrostatic_d_pC_per_N": 2.2, "largest_longitudinal_g_mV_m_per_N": 33.8, "largest_thickness_coupling_k2_percent": 0.2, "largest_shear_thickness_coupling_k2_percent": 0.3, "largest_clamped_film_e31f_C_per_m2": 0.11, "largest_harvesting_figure_GPa": 0.16, "e_C_per_m2": {"e15": 0.03, "e24": -0.08, "e31": 0.04, "e32": 0.0, "e33": 0.1}, "d_pC_per_N": {"d15": 2.4, "d24": -2.2, "d31": 1.4, "d32": -1.7, "d33": 2.5}, "elastic_constants_GPa": {"C11": 20.8, "C12": 17.6, "C13": 18.5, "C22": 61.4, "C23": 33.5, "C33": 51.6, "C44": 36.2, "C55": 12.3, "C66": 5.9}}, "ground_state": {"method": "r²SCAN+rVV10", "program": "dft", "energy_above_hull_meV_per_atom": 49, "magnetic_order": "none"}, "notes_on_the_results": {"notes": ["The longitudinal e is largest in size along c, at +0.10 C/m². Of that, −0.23 comes from the electrons with the atoms held, and +0.33 from the atoms' shifts, to which the vibration at 374 cm⁻¹ (86% S and 14% Ge, by kinetic energy) gives +0.36.", "A plate's most nearly longitudinal thickness vibration has a coupling k² of up to 0.2%, with the plate's normal along c. Along it, the static permittivity with the cell held is 8.8, and the stiffness against stretching is 52 GPa. A shear thickness vibration's k² is up to 0.3%, with the normal along (x, y, z) = (0.00, 0.48, 0.88). Its motion is along (x, y, z) = (0.00, 0.74, −0.67), with an e of 0.06 C/m² in size and a stiffness at zero field of 15.5 GPa. The static permittivity along that normal is 8.8.", "In a film that its substrate holds in the plane, the transverse coefficient e₃₁,f, which is the charge on its faces for a stretch in the plane, is up to 0.11 C/m² in size, with the film's normal along (x, y, z) = (0.00, 0.78, 0.62). With that normal, e₃₁,f is +0.11 C/m² for a stretch along (x, y, z) = (0.00, −0.62, 0.78), against +0.04 for one across that. Of the +0.11, −0.22 comes from the electrons with the atoms held, and +0.33 from the atoms' shifts, to which the vibration at 374 cm⁻¹ (86% S and 14% Ge, by kinetic energy) gives +0.19. The harvesting figure e₃₁,f²/ε is up to 0.16 GPa, with the normal along (x, y, z) = (0.00, 0.78, 0.62), where the film's relative permittivity is 8.9.", "In size, the largest longitudinal d is 2.5 pC/N, along c. The largest voltage coefficient g of a plate with electrodes on its faces, which is d over the free crystal's permittivity, both along its normal, is 33.8 mV m/N, along (x, y, z) = (0.54, 0.00, 0.84). The largest shear coefficient of any cut is 3.7 pC/N in size, with the field along (x, y, z) = (0.00, 0.53, 0.85), and the shear in a plane that contains the field. The hydrostatic coefficient, which is the polarisation that an equal pressure on all sides gives, is 2.2 pC/N in size. For a field along the polar axis, in whichever sense gives the larger result, the least of the three principal strain coefficients is −1.7 pC/N.", "The remaining notes are on the crystal's structure and ground state.", "Learned potentials relaxed some other structures of this formula and put them higher, and DFT didn't calculate them, so one may still be lower.", "At its size, the gap in r²SCAN+rVV10 is typically 20 to 40% too narrow, by our tests, and can be under half the real one."]}, "run_times": {"this_property": ["r²SCAN+rVV10 finite-difference Γ-point phonons with their ground state (12 atoms, 105 k-points): 84 s on 16 vCPUs (AMD EPYC).", "r²SCAN DFPT permittivity and Born charges with their ground state (12 atoms, 105 k-points, further k-points of its own for the field's response): 47 s on 16 vCPUs (AMD EPYC).", "r²SCAN+rVV10 single point with Berry-phase polarisation (12 atoms, 150 k-points): 15 s on 4 vCPUs (AMD EPYC).", "r²SCAN+rVV10 single point with Berry-phase polarisation, 6 runs (12 atoms, 150 k-points): 8 to 28 s each on 16 vCPUs, summing to 98 s.", "Together these used 62 vCPU-minutes."]}}